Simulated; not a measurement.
{"formula": "Cs2HfF6", "space_group": "P-3m1", "property": "the electronic and static permittivities, Born charges and optical vibrations at Γ", "method": {"name": "the dielectric response, starting from the crystal as relaxed in HSE06", "program": "our DFT code", "run_in": "HSE06", "as_run": ["Our DFT code calculated the response to a field and the vibrations at Γ by perturbation theory in HSE06, for the relaxed crystal."], "by_quantity": ["birefringence: HSE06, of the electrons alone, at long wavelengths; in size", "refractive index: HSE06, of the electrons alone, at long wavelengths"], "in_general": "Perturbation theory gives the electronic permittivity and, except in most magnets, the Born charges. Where it can't take the ground state's functional, another stands in. Harmonic vibrations give the ions' part. Against measurements, r²SCAN's electronic permittivity was typically 5% off (HSE06's 2%), at worst 31% high or 66% low, and the top frequency 3%. Across 120 crystals, r²SCAN's static permittivity was typically 4% off below 20, and 21% above. Our DFT code gives the electrons' response and force constants. A repeat uses VASP. Our own scripts take slopes where runs give only forces or Berry phases, impose symmetry and sum rules, find the modes, and apply Gonze and Lee's formulas."}, "notes": ["Our DFT code calculated the response to a field and the vibrations at Γ by perturbation theory in HSE06, for the relaxed crystal."], "structure": {"cell": {"a": 6.475, "c": 5.091}, "sites": [["Cs", "2d", "1/3", "2/3", 0.3085], ["Hf", "1a", 0, 0, 0], ["F", "6i", 0.1492, 0.8508, 0.7822]], "relaxed_in": "HSE06", "starting_structure": "a measured one from the Crystallography Open Database"}, "values": {"electronic_permittivity": 2.12, "static_permittivity": 9.1, "refractive_index": 1.454, "birefringence": 0.021, "lowest_optical_vibration_at_Γ_in_cm⁻¹": 46, "highest_vibration_at_Γ_without_the_longitudinal_shift_in_cm⁻¹": 579, "highest_vibration_at_Γ_with_the_longitudinal_shift_in_cm⁻¹": 579}, "notes_on_the_results": {"notes": ["Electronic permittivity ε∞, with the ions held: 2.14 in the plane of a and b and 2.07 along c, with a mean of 2.12. Well below the gap and above the vibrations, the mean gives a refractive index of 1.454, and the birefringence is 0.021, with the lower index for a field along c.", "Born charges in e, as means over directions: Cs +1.33, Hf +4.34, F −1.17 (principal values −1.84, −0.89 and −0.78).", "Static permittivity, with the ions free and the cell held: 8.72 in the plane of a and b and 9.99 along c, with a mean of 9.15. Of the 7.03 that the ions add to the mean, 3.40 comes from the vibration at 63 cm⁻¹ (kinetic energy 52% Cs, 24% F and 24% Hf), 2.03 from that at 49 cm⁻¹ (52% Cs, 27% Hf and 20% F) and 0.63 from that at 200 cm⁻¹ (72% F and 28% Hf). The polar vibrations' mean frequency, weighted by what each adds and taken over inverse squares, is 63 cm⁻¹.", "Optical vibrations at Γ, without the longitudinal shift, in cm⁻¹: 46, 48, 49*, 60 (×2), 63* (×2), 63 (×2), 132* (×2), 146, 167*, 200* (×2), 232 (×2), 245, 459*, 465* (×2), 471 (×2), 579. Those marked * are infrared-active. The lowest one's kinetic energy is 100% Cs, and the highest one's 100% F. With the field that a long polar wave brings, the polar vibrations reach 526 cm⁻¹ at most, so the highest frequency is still the 579 of one that isn't polar."]}, "run_times": {"this_calculation": ["Our DFT code, HSE06 DFPT Γ-point phonons with their ground state (9 atoms, 60 k-points): 4.6 min on 32 vCPUs (AMD EPYC).", "Our DFT code, HSE06 single point (9 atoms, 18 k-points): 17 s on 16 vCPUs (Intel Xeon).", "Our DFT code, HSE06 DFPT permittivity and Born charges with their ground state (9 atoms, 18 k-points): 82 s on 16 vCPUs (AMD EPYC).", "Together these used 2.9 vCPU-hours."]}}